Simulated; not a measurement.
{"material": "amorphous SiO₂/largely crystalline HfO₂ with an oxide layer of 75% Ho and 25% Ba", "family": "dipole layers between amorphous silica and largely crystalline hafnia", "design": {"dopant": "Ba", "codopant": "Ho", "share": 75}, "added_cations_1e14_per_cm2": {"Ba": 1.81, "Ho": 5.44}, "method": "Learned potentials made this structure. NEP89 quenched the two films, and PET-MAD relaxed them, and then, with every mass set to 25 u, melted the middle of the stack at 5000 K, held it at 3200 K for 4.5 ps, cooled it to 1400 K in 9 ps and then to 100 K, and relaxed it. r²SCAN in our DFT code at 500 eV (PAW, Γ point, dipole correction) then relaxed it for up to 12 steps, towards 0.12 eV/Å. Atoms tagged 0 stayed where the potentials put them, and those tagged 2 moved as one body. The undoped stacks' and crystalline oxides' values were calculated beforehand in our DFT code, with the same PAW files. A threshold shift is the vacuum step of a blank, which is the same stack with a layer of HfO₂, less this stack's. The learned potential is poor for open 4f shells, so it melted Y in place of Ho, and only the DFT relaxation tells the two apart. There Ho is trivalent, with its 4f electrons held in the core, so their levels are left out of the gap.", "check_against_measurements": "This method missed its check: for six elements, differences between mean shifts were 0.32 V off, where 0.25 was allowed and predicting no change gives 0.44. That supports a large change's direction, and not its size. The other quantities are unchecked. No measured shift was compared for Ba. No measured shift was compared for Ho.", "limits": "There is no silicon channel, gate metal or fixed charge, and the layer was put at the interface by hand. The potentials have no explicit long-range electrostatics. PET-MAD's energies favour large dipoles more than r²SCAN's do, so it probably exaggerates differences between layers. The slab's free faces can set its gap. The melt's height is fixed by an assumed volume for each oxide, which the added thickness mostly repeats.", "note": "This is one small glass. Its step scatters from glass to glass by 0.6 to 1.2 V, depending on the layer, so only the mean of many is a prediction. A state's shares are as our DFT code divides it among the atoms, and another division would give other shares.", "caution": "Some of these results are doubtful; see the notes after them.", "zero_of_the_shifts": "The blank only adds HfO₂ to HfO₂, which should shift nothing, yet its vacuum step lies 0.26 ± 0.05 V from that of the stack with no layer, for an unknown cause. So the zero of these shifts is unsure by about that much, and those from the blank were mostly more negative than the measured ones.", "threshold_shift_of_all_cells_V": {"mean": -0.553, "standard_error": 0.078, "cells": 128, "mean_from_the_stack_with_no_layer": -0.289}, "r2SCAN": {"vacuum_step_hafnia_less_silica_eV": -2.311, "slab_gap_eV": 3.539, "highest_filled_state_shares": {"O": 0.95, "Si": 0.03, "Hf": 0.0, "Ho": 0.01, "Ba": 0.01}, "lowest_empty_state_shares": {"O": 0.4, "Si": 0.0, "Hf": 0.6, "Ho": 0.0, "Ba": 0.0}, "threshold_shift_V": 0.889, "largest_force_left_eV_per_angstrom": 0.114, "dopants": {"Ba": {"effective_coordination_number": 6.63, "oxygen_bond_angstrom": 2.851, "share_of_its_oxygens_on_Si": 0.73, "share_of_its_oxygens_on_Hf": 0.33}, "Ho": {"effective_coordination_number": 4.83, "oxygen_bond_angstrom": 2.237, "share_of_its_oxygens_on_Si": 0.62, "share_of_its_oxygens_on_Hf": 0.5}}, "Si_O_Si_bridges": 37, "oxygens_on_one_Si": 22, "O_O_bonds": 0}, "structure_from_the_learned_potentials": {"cell_angstrom": [10.5, 10.5, 29.0], "elements": "O O Si O O O O O O Si Si O Si Si Si O O O Si O O O Si O O O Si Si O O Si O O O Si O Si O O Si O O O O O Si O Si O Si Si O O Si Si Si O O O O O Si O O O O Si Si O O O O Hf Hf O Hf O O Hf O Hf O O Hf Hf O Hf O Hf O O O O O O Hf O O O O O Hf O Hf O O Hf Hf O O Hf O O O O O O O O O Hf O O O O Hf O O Hf Hf Hf O O Hf O Hf Hf O O O O O Hf O O O O Ho Ho Ho Ho O Ho Ba O O Ho O Ba O O O O", "tags": "1000010001111101010001000001111010010001110111011001110010010001001010101112121211112221212222111111221111212121222121221211221211112222222211221111111111111111111", "positions_angstrom": [[4.907, 4.488, 9.998], [2.27, 1.735, 8.314], [4.449, 5.534, 6.116], [8.019, 7.15, 5.123], [8.524, 3.012, 6.348], [0.446, 4.563, 10.434], [5.318, 6.712, 5.375], [0.569, 9.319, 8.563], [6.514, 10.289, 7.614], [2.872, 0.791, 9.578], [6.809, 6.978, 18.95], [6.131, 8.602, 9.878], [9.724, 7.883, 11.822], [1.023, 0.976, 15.493], [6.81, 8.898, 8.431], [7.53, 4.231, 13.385], [5.598, 1.404, 5.75], [8.339, 9.037, 8.984], [6.651, 0.181, 6.015], [6.735, 7.722, 7.321], [9.37, 0.597, 7.767], [10.244, 1.68, 16.282], [8.494, 4.187, 7.46], [1.124, 5.967, 8.239], [9.398, 8.479, 6.814], [2.342, 7.92, 7.092], [1.857, 1.486, 6.726], [9.825, 3.408, 10.104], [4.308, 1.3, 10.241], [5.798, 6.533, 17.778], [7.765, 3.014, 12.318], [7.057, 4.287, 8.161], [3.072, 3.988, 11.915], [2.818, 5.676, 6.022], [5.484, 4.293, 8.505], [0.344, 8.87, 12.468], [4.62, 2.615, 6.248], [8.17, 0.663, 5.579], [8.886, 5.684, 7.044], [6.907, 9.156, 11.301], [6.391, 8.362, 19.753], [6.178, 8.376, 12.484], [1.88, 10.378, 6.494], [6.476, 0.204, 11.275], [10.363, 1.973, 10.483], [1.024, 5.965, 9.892], [4.791, 5.529, 7.711], [1.637, 5.737, 16.485], [8.557, 9.075, 11.425], [1.972, 9.331, 7.727], [1.638, 6.504, 6.772], [8.695, 1.822, 12.954], [1.334, 4.64, 15.338], [3.834, 5.127, 11.08], [9.27, 1.555, 6.444], [6.573, 7.714, 5.701], [0.077, 7.146, 10.535], [0.367, 1.914, 6.167], [4.869, 4.063, 5.516], [6.214, 2.622, 11.845], [4.868, 2.918, 7.85], [9.285, 6.987, 6.162], [3.149, 9.836, 8.719], [8.462, 3.685, 10.973], [9.59, 3.572, 8.488], [6.321, 9.27, 5.229], [5.312, 1.307, 11.559], [9.541, 9.507, 8.07], [1.988, 0.35, 10.849], [3.066, 2.214, 5.928], [2.603, 6.112, 10.42], [0.346, 6.641, 5.77], [4.618, 4.214, 19.792], [8.426, 4.174, 19.635], [1.361, 0.167, 18.209], [3.169, 0.639, 22.34], [6.762, 0.335, 20.151], [8.419, 9.731, 21.861], [5.017, 9.91, 19.561], [6.668, 7.326, 23.874], [10.122, 1.596, 18.472], [8.255, 7.636, 18.481], [10.303, 5.636, 20.222], [6.412, 2.417, 17.695], [10.169, 5.886, 22.351], [3.165, 4.512, 23.824], [8.422, 3.222, 23.447], [5.621, 6.36, 15.037], [4.92, 8.474, 23.445], [8.827, 10.392, 18.006], [1.42, 7.003, 22.058], [4.918, 1.757, 22.054], [4.919, 7.005, 22.056], [3.167, 9.763, 23.808], [6.661, 1.206, 16.036], [8.323, 9.45, 19.72], [0.568, 9.917, 15.528], [1.162, 1.578, 13.97], [3.143, 2.889, 20.007], [10.111, 0.378, 20.19], [10.167, 7.325, 23.874], [3.169, 5.886, 22.351], [3.126, 0.149, 20.075], [1.393, 4.202, 19.756], [4.206, 3.328, 14.978], [8.396, 2.591, 18.134], [6.668, 5.889, 22.348], [2.924, 1.568, 18.371], [10.173, 2.072, 23.867], [4.394, 3.617, 17.829], [8.419, 8.476, 23.446], [6.968, 8.892, 15.926], [8.424, 4.481, 21.868], [1.423, 1.756, 22.049], [1.414, 9.728, 21.86], [6.482, 3.332, 19.599], [6.671, 9.768, 23.817], [4.904, 1.044, 18.241], [4.924, 9.729, 21.862], [10.174, 4.515, 23.825], [1.201, 9.478, 19.838], [3.169, 2.069, 23.874], [6.845, 5.802, 20.094], [3.139, 5.51, 20.2], [4.914, 4.479, 21.868], [4.918, 3.222, 23.449], [3.972, 9.185, 15.285], [6.669, 4.515, 23.819], [10.24, 6.809, 18.546], [4.87, 4.799, 16.117], [5.318, 8.009, 16.259], [10.111, 3.076, 19.977], [8.418, 7.005, 22.056], [10.171, 0.637, 22.341], [6.669, 2.075, 23.87], [1.419, 8.472, 23.445], [6.669, 0.64, 22.342], [3.171, 7.323, 23.877], [10.168, 9.766, 23.816], [8.42, 1.756, 22.054], [1.329, 2.752, 18.241], [4.349, 8.926, 17.934], [1.422, 3.221, 23.447], [1.419, 4.477, 21.866], [8.948, 5.239, 18.069], [4.68, 6.128, 12.013], [10.03, 8.335, 20.016], [6.682, 6.278, 13.004], [4.639, 0.848, 15.034], [2.139, 8.796, 16.653], [8.445, 10.398, 15.897], [8.844, 6.814, 12.636], [0.029, 0.582, 12.023], [9.041, 4.077, 15.488], [4.478, 0.906, 12.916], [1.267, 5.295, 18.041], [2.417, 3.428, 13.79], [0.6, 7.026, 16.452], [3.399, 8.576, 11.711], [2.572, 1.157, 16.178], [6.614, 3.98, 16.506], [1.59, 7.982, 18.647], [3.197, 6.258, 16.392]]}, "structure_after_r2SCAN": {"cell_angstrom": [10.5, 10.5, 29.0], "elements": "O O Si O O O O O O Si Si O Si Si Si O O O Si O O O Si O O O Si Si O O Si O O O Si O Si O O Si O O O O O Si O Si O Si Si O O Si Si Si O O O O O Si O O O O Si Si O O O O Hf Hf O Hf O O Hf O Hf O O Hf Hf O Hf O Hf O O O O O O Hf O O O O O Hf O Hf O O Hf Hf O O Hf O O O O O O O O O Hf O O O O Hf O O Hf Hf Hf O O Hf O Hf Hf O O O O O Hf O O O O Ho Ho Ho Ho O Ho Ba O O Ho O Ba O O O O", "tags": "1000010001111101010001000001111010010001110111011001110010010001001010101112121211112221212222111111221111212121222121221211221211112222222211221111111111111111111", "positions_angstrom": [[5.018, 4.554, 10.012], [2.27, 1.735, 8.314], [4.449, 5.534, 6.116], [8.019, 7.15, 5.123], [8.524, 3.012, 6.348], [0.504, 4.473, 10.416], [5.318, 6.712, 5.375], [0.569, 9.319, 8.563], [6.514, 10.289, 7.614], [2.902, 0.781, 9.536], [7.028, 6.867, 18.296], [6.154, 8.532, 9.868], [9.782, 7.78, 11.734], [1.175, 0.806, 14.989], [6.81, 8.898, 8.431], [7.525, 4.053, 13.276], [5.598, 1.404, 5.75], [8.338, 9.052, 8.992], [6.651, 0.181, 6.015], [6.735, 7.722, 7.321], [9.37, 0.597, 7.767], [10.416, 1.549, 15.753], [8.494, 4.187, 7.46], [1.124, 5.967, 8.239], [9.398, 8.479, 6.814], [2.342, 7.92, 7.092], [1.857, 1.486, 6.726], [9.881, 3.337, 10.063], [4.376, 1.255, 10.115], [5.946, 6.428, 17.202], [7.795, 2.84, 12.227], [7.057, 4.287, 8.161], [3.135, 3.82, 11.682], [2.818, 5.676, 6.022], [5.484, 4.293, 8.505], [0.451, 8.733, 12.313], [4.62, 2.615, 6.248], [8.17, 0.663, 5.579], [8.886, 5.684, 7.044], [6.946, 9.048, 11.283], [6.617, 8.256, 19.088], [6.277, 8.197, 12.438], [1.88, 10.378, 6.494], [6.463, 0.078, 11.33], [10.35, 1.858, 10.324], [1.033, 5.89, 9.863], [4.791, 5.529, 7.711], [1.993, 5.525, 15.875], [8.607, 9.006, 11.416], [1.972, 9.331, 7.727], [1.638, 6.504, 6.772], [8.689, 1.608, 12.86], [1.811, 4.315, 14.835], [3.824, 5.096, 11.024], [9.27, 1.555, 6.444], [6.573, 7.714, 5.701], [0.027, 7.05, 10.417], [0.367, 1.914, 6.167], [4.869, 4.063, 5.516], [6.28, 2.518, 11.648], [4.868, 2.918, 7.85], [9.285, 6.987, 6.162], [3.149, 9.836, 8.719], [8.544, 3.602, 10.969], [9.59, 3.572, 8.488], [6.321, 9.27, 5.229], [5.329, 1.237, 11.436], [9.541, 9.507, 8.07], [2.053, 0.362, 10.829], [3.066, 2.214, 5.928], [2.596, 6.072, 10.395], [0.346, 6.641, 5.77], [4.861, 4.173, 19.137], [8.676, 4.047, 19.021], [1.594, 0.026, 17.578], [3.399, 0.505, 21.677], [6.967, 0.23, 19.451], [8.648, 9.597, 21.199], [5.227, 9.782, 18.873], [6.897, 7.192, 23.212], [10.334, 1.46, 17.874], [8.46, 7.5, 17.769], [10.531, 5.513, 19.574], [6.654, 2.339, 17.163], [10.398, 5.753, 21.689], [3.394, 4.379, 23.162], [8.652, 3.088, 22.785], [5.992, 6.24, 14.556], [5.15, 8.34, 22.783], [9.01, 10.27, 17.326], [1.65, 6.869, 21.396], [5.147, 1.624, 21.392], [5.149, 6.871, 21.394], [3.396, 9.629, 23.145], [7.033, 1.311, 15.472], [8.542, 9.326, 19.023], [0.72, 9.758, 15.036], [1.197, 1.395, 13.48], [3.396, 2.798, 19.361], [10.326, 0.216, 19.544], [10.397, 7.191, 23.211], [3.399, 5.752, 21.689], [3.374, 0.05, 19.428], [1.634, 4.054, 19.122], [4.692, 3.034, 14.6], [8.619, 2.455, 17.635], [6.898, 5.755, 21.686], [3.148, 1.468, 17.736], [10.402, 1.938, 23.205], [4.636, 3.478, 17.249], [8.649, 8.343, 22.784], [6.732, 9.232, 15.312], [8.654, 4.347, 21.206], [1.653, 1.623, 21.387], [1.644, 9.594, 21.198], [6.698, 3.23, 19.069], [6.901, 9.635, 23.155], [5.106, 0.862, 17.414], [5.154, 9.596, 21.199], [10.403, 4.381, 23.163], [1.428, 9.331, 19.178], [3.398, 1.935, 23.212], [7.103, 5.701, 19.444], [3.367, 5.428, 19.578], [5.144, 4.345, 21.206], [5.148, 3.088, 22.787], [3.99, 8.93, 14.653], [6.899, 4.382, 23.157], [10.484, 6.655, 17.885], [5.215, 4.638, 15.554], [5.401, 7.862, 15.631], [10.364, 2.944, 19.387], [8.647, 6.872, 21.394], [10.4, 0.504, 21.679], [6.898, 1.941, 23.208], [1.649, 8.338, 22.783], [6.898, 0.506, 21.68], [3.401, 7.189, 23.215], [10.398, 9.633, 23.154], [8.65, 1.623, 21.392], [1.542, 2.61, 17.624], [4.473, 8.78, 17.314], [1.651, 3.087, 22.785], [1.649, 4.343, 21.204], [9.235, 5.086, 17.438], [4.602, 6.078, 12.023], [10.238, 8.203, 19.311], [6.787, 6.048, 12.565], [5.045, 0.514, 14.813], [2.272, 8.59, 16.031], [8.58, 10.433, 15.199], [8.928, 6.692, 12.546], [0.07, 0.428, 11.794], [9.399, 4.067, 14.973], [4.424, 0.95, 12.778], [1.577, 5.163, 17.441], [2.886, 2.842, 13.452], [0.892, 6.771, 15.772], [3.339, 8.508, 11.795], [2.756, 1.07, 15.548], [6.949, 3.991, 16.165], [1.811, 7.819, 18.019], [3.516, 6.143, 15.798]]}, "notes_on_the_results": {"known_limit": "Where our DFT code holds a lanthanide's 4f shell in the core, it uses pslibrary's PAW files with an added f projector. That projector was set by agreement with VASP, so a repeat in VASP isn't wholly independent. "}, "run_times": ["melt and quench of 2 cells with the learned potential PET-MAD, 64 runs (163 atoms): 2,783 to 5,676 s each on 4 vCPUs (AMD EPYC, Intel Xeon).", "r²SCAN relaxation in our DFT code, 128 runs (163 atoms): 131 to 1,271 s each on 16 vCPUs (AMD EPYC, Intel Xeon).", "HSE06 single point in our DFT code, 4 runs (163 atoms): 660 to 1,453 s each on 16 vCPUs (Intel Xeon)."]}